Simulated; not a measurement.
{"series": "Wet etching of SiH₂(SiH₃)–SiH₃, with 6 further water molecules", "what_changes": "the etchant", "about": "These values are gathered from the members' own records, and the series may have further members that aren't given here. A pair of members is compared in the methods that have both. The methods disagree on it if two put it in opposite orders, each by more than any stated margin, and it's otherwise too close to tell if one is within that margin. Signs are counted likewise. A percentage is null where the mean size is within the margin. Agreement between methods doesn't show that they're right.", "quantities": [{"quantity": "the free-energy barrier at 25 °C, in kJ/mol, as the largest rise from the separate reactants, their complex or an intermediate", "methods_and_checks": ["Each cluster is a free molecule, whose name gives the bond that breaks after a dash, or as atoms 1 and 2 of its SMILES, and one step's rate isn't a film's etch rate. The functionals' values are def2-TZVPD single points by PySCF 2.15.1, in SMD water unless another continuum is named, on B3LYP-D4's structures, which a learned potential proposed, and with B3LYP-D4's vibrations. Any CCSD(T) is Psi4 1.11's DLPNO, with MP2's correction to the basis limit and ωB97M-V's solvation. The separate reactants are the cluster alone, and the etchant with its waters, each at 1 mol/L but for water, which is pure. Every method's barrier is along the path whose top is the lowest found by ωB97M-V, though it may start from a minimum beside that path, and every method's highest free energy is on that same path, which needn't be the lowest by the other methods. These calculations missed their check against measurements. ωB97M-V's barriers are 13 kJ/mol (17%) off on average for molecules in water, and order 49 of 53 clearly different pairs rightly, but its differences are about as far off as the measured ones are large. Against films' etch rates it's 27 kJ/mol (30%) off for Si, Ge and their compounds, and 44 (54%) too low for metals' oxides. It orders only 24 of 35 clear pairs of films rightly, and wrongly makes nitride faster than silica in dilute HF, and Ge slower than Si in H₂O₂.", {"for": ["OH⁻"], "about": "Water's own path also runs in such a bath, so a barrier above water's doesn't mean that this etchant slows the step."}, {"for": ["H₂O₂, as an oxidant", "HO₂⁻, as an oxidant"], "about": "In our oxidations by peroxides, ωB97M-V is on average 14 kJ/mol (about 12% of the barrier) above CCSD(T) at 100 highest saddles whose O–O is over 1.7 Å, by up to 49, but on average level with it at 292 shorter ones. So a barrier with a long O–O is probably too high, and its choice between two mechanisms with unlike O–O lengths is unreliable."}, {"for": ["H₂O₂, as an oxidant", "HO₂⁻, as an oxidant"], "about": "The products' complex is the lowest oxidised form that was found, which may lie further steps beyond the last saddle."}], "members": [{"member": "water", "note": "Direct.", "ωB97M-V": 119.4, "PBE0-D3(BJ)": 114.8, "r²SCAN-D4": 115.3, "LC-ωPBE-D3(BJ)": 125.4, "ωB97M-V in C-PCM": 137.8}, {"member": "OH⁻", "note": "Associative.", "ωB97M-V": 62.3, "PBE0-D3(BJ)": 64.5, "r²SCAN-D4": 65.9, "LC-ωPBE-D3(BJ)": 82.9, "ωB97M-V in C-PCM": 58.6}, {"member": "HF", "note": "Associative.", "ωB97M-V": 104.3, "PBE0-D3(BJ)": 111.0, "r²SCAN-D4": 105.5, "LC-ωPBE-D3(BJ)": 118.3, "ωB97M-V in C-PCM": 113.6}, {"member": "F⁻", "note": "Associative.", "ωB97M-V": 119.3, "PBE0-D3(BJ)": 122.5, "r²SCAN-D4": 124.4, "LC-ωPBE-D3(BJ)": 137.1, "ωB97M-V in C-PCM": 104.5}, {"member": "HF₂⁻", "note": "Associative. Its record lists a doubt.", "ωB97M-V": 111.5, "PBE0-D3(BJ)": 118.3, "r²SCAN-D4": 119.6, "LC-ωPBE-D3(BJ)": 128.3, "ωB97M-V in C-PCM": 112.4}, {"member": "H₂O₂, as an oxidant", "note": "Oxidation in several steps.", "ωB97M-V": 123.3, "PBE0-D3(BJ)": 107.2, "r²SCAN-D4": 78.3, "LC-ωPBE-D3(BJ)": 144.3, "ωB97M-V in C-PCM": 133.5}, {"member": "HO₂⁻, as an oxidant", "note": "Oxidation in several steps.", "ωB97M-V": 70.4, "PBE0-D3(BJ)": 60.1, "r²SCAN-D4": 42.9, "LC-ωPBE-D3(BJ)": 99.7, "ωB97M-V in C-PCM": 59.6}], "agreement": {"margin": 4.0, "all methods": {"on_each_member's_sign": {"agree": 7, "disagree": 0}, "on_each_pair's_order": {"agree": 10, "disagree": 9, "too_close_to_tell": 2}}, "PBE0-D3(BJ) against ωB97M-V": {"on_each_member's_sign": {"agree": 7, "disagree": 0}, "on_each_pair's_order": {"agree": 13, "disagree": 2, "too_close_to_tell": 6}, "mean_difference": -1.73, "mean_absolute_difference_as_percent_of_the_mean_size": 7.0, "mean_absolute_difference_in_changes_between_members_as_percent_of_their_mean_size": 37.3}, "r²SCAN-D4 against ωB97M-V": {"on_each_member's_sign": {"agree": 7, "disagree": 0}, "on_each_pair's_order": {"agree": 14, "disagree": 4, "too_close_to_tell": 3}, "mean_difference": -8.37, "mean_absolute_difference_as_percent_of_the_mean_size": 13.3, "mean_absolute_difference_in_changes_between_members_as_percent_of_their_mean_size": 78.4}, "LC-ωPBE-D3(BJ) against ωB97M-V": {"on_each_member's_sign": {"agree": 7, "disagree": 0}, "on_each_pair's_order": {"agree": 17, "disagree": 0, "too_close_to_tell": 4}, "mean_difference": 17.9, "mean_absolute_difference_as_percent_of_the_mean_size": 17.7, "mean_absolute_difference_in_changes_between_members_as_percent_of_their_mean_size": 29.6}, "ωB97M-V in C-PCM against ωB97M-V": {"on_each_member's_sign": {"agree": 7, "disagree": 0}, "on_each_pair's_order": {"agree": 14, "disagree": 2, "too_close_to_tell": 5}, "mean_difference": 1.36, "mean_absolute_difference_as_percent_of_the_mean_size": 9.6, "mean_absolute_difference_in_changes_between_members_as_percent_of_their_mean_size": 52.2}}}, {"quantity": "the path's highest free energy above the separate reactants at 25 °C, in kJ/mol", "methods_and_checks": ["Each cluster is a free molecule, whose name gives the bond that breaks after a dash, or as atoms 1 and 2 of its SMILES, and one step's rate isn't a film's etch rate. The functionals' values are def2-TZVPD single points by PySCF 2.15.1, in SMD water unless another continuum is named, on B3LYP-D4's structures, which a learned potential proposed, and with B3LYP-D4's vibrations. Any CCSD(T) is Psi4 1.11's DLPNO, with MP2's correction to the basis limit and ωB97M-V's solvation. The separate reactants are the cluster alone, and the etchant with its waters, each at 1 mol/L but for water, which is pure. Every method's barrier is along the path whose top is the lowest found by ωB97M-V, though it may start from a minimum beside that path, and every method's highest free energy is on that same path, which needn't be the lowest by the other methods. These calculations missed their check against measurements. ωB97M-V's barriers are 13 kJ/mol (17%) off on average for molecules in water, and order 49 of 53 clearly different pairs rightly, but its differences are about as far off as the measured ones are large. Against films' etch rates it's 27 kJ/mol (30%) off for Si, Ge and their compounds, and 44 (54%) too low for metals' oxides. It orders only 24 of 35 clear pairs of films rightly, and wrongly makes nitride faster than silica in dilute HF, and Ge slower than Si in H₂O₂.", {"for": ["OH⁻"], "about": "Water's own path also runs in such a bath, so a barrier above water's doesn't mean that this etchant slows the step."}, {"for": ["H₂O₂, as an oxidant", "HO₂⁻, as an oxidant"], "about": "In our oxidations by peroxides, ωB97M-V is on average 14 kJ/mol (about 12% of the barrier) above CCSD(T) at 100 highest saddles whose O–O is over 1.7 Å, by up to 49, but on average level with it at 292 shorter ones. So a barrier with a long O–O is probably too high, and its choice between two mechanisms with unlike O–O lengths is unreliable."}, {"for": ["H₂O₂, as an oxidant", "HO₂⁻, as an oxidant"], "about": "The products' complex is the lowest oxidised form that was found, which may lie further steps beyond the last saddle."}], "members": [{"member": "water", "ωB97M-V": 119.4, "PBE0-D3(BJ)": 114.8, "r²SCAN-D4": 115.3, "LC-ωPBE-D3(BJ)": 125.4, "ωB97M-V in C-PCM": 137.8}, {"member": "OH⁻", "ωB97M-V": 62.3, "PBE0-D3(BJ)": 64.5, "r²SCAN-D4": 65.9, "LC-ωPBE-D3(BJ)": 82.9, "ωB97M-V in C-PCM": 58.6}, {"member": "HF", "ωB97M-V": 104.3, "PBE0-D3(BJ)": 111.0, "r²SCAN-D4": 105.5, "LC-ωPBE-D3(BJ)": 118.3, "ωB97M-V in C-PCM": 113.6}, {"member": "F⁻", "ωB97M-V": 119.3, "PBE0-D3(BJ)": 122.5, "r²SCAN-D4": 124.4, "LC-ωPBE-D3(BJ)": 137.1, "ωB97M-V in C-PCM": 104.5}, {"member": "HF₂⁻", "ωB97M-V": 111.5, "PBE0-D3(BJ)": 118.3, "r²SCAN-D4": 119.6, "LC-ωPBE-D3(BJ)": 128.3, "ωB97M-V in C-PCM": 112.4}, {"member": "H₂O₂, as an oxidant", "ωB97M-V": 123.3, "PBE0-D3(BJ)": 107.2, "r²SCAN-D4": 78.3, "LC-ωPBE-D3(BJ)": 144.3, "ωB97M-V in C-PCM": 133.5}, {"member": "HO₂⁻, as an oxidant", "ωB97M-V": 70.4, "PBE0-D3(BJ)": 60.1, "r²SCAN-D4": 42.9, "LC-ωPBE-D3(BJ)": 99.7, "ωB97M-V in C-PCM": 59.6}], "agreement": {"margin": 4.0, "all methods": {"on_each_member's_sign": {"agree": 7, "disagree": 0}, "on_each_pair's_order": {"agree": 10, "disagree": 9, "too_close_to_tell": 2}}, "PBE0-D3(BJ) against ωB97M-V": {"on_each_member's_sign": {"agree": 7, "disagree": 0}, "on_each_pair's_order": {"agree": 13, "disagree": 2, "too_close_to_tell": 6}, "mean_difference": -1.73, "mean_absolute_difference_as_percent_of_the_mean_size": 7.0, "mean_absolute_difference_in_changes_between_members_as_percent_of_their_mean_size": 37.3}, "r²SCAN-D4 against ωB97M-V": {"on_each_member's_sign": {"agree": 7, "disagree": 0}, "on_each_pair's_order": {"agree": 14, "disagree": 4, "too_close_to_tell": 3}, "mean_difference": -8.37, "mean_absolute_difference_as_percent_of_the_mean_size": 13.3, "mean_absolute_difference_in_changes_between_members_as_percent_of_their_mean_size": 78.4}, "LC-ωPBE-D3(BJ) against ωB97M-V": {"on_each_member's_sign": {"agree": 7, "disagree": 0}, "on_each_pair's_order": {"agree": 17, "disagree": 0, "too_close_to_tell": 4}, "mean_difference": 17.9, "mean_absolute_difference_as_percent_of_the_mean_size": 17.7, "mean_absolute_difference_in_changes_between_members_as_percent_of_their_mean_size": 29.6}, "ωB97M-V in C-PCM against ωB97M-V": {"on_each_member's_sign": {"agree": 7, "disagree": 0}, "on_each_pair's_order": {"agree": 14, "disagree": 2, "too_close_to_tell": 5}, "mean_difference": 1.36, "mean_absolute_difference_as_percent_of_the_mean_size": 9.6, "mean_absolute_difference_in_changes_between_members_as_percent_of_their_mean_size": 52.2}}}, {"quantity": "the free energy of the whole reaction with the neutral reagent, between separate molecules with no explicit water at 25 °C, in kJ/mol", "methods_and_checks": ["Each cluster is a free molecule, whose name gives the bond that breaks after a dash, or as atoms 1 and 2 of its SMILES, and one step's rate isn't a film's etch rate. The functionals' values are def2-TZVPD single points by PySCF 2.15.1, in SMD water unless another continuum is named, on B3LYP-D4's structures, which a learned potential proposed, and with B3LYP-D4's vibrations. Any CCSD(T) is Psi4 1.11's DLPNO, with MP2's correction to the basis limit and ωB97M-V's solvation. The separate reactants are the cluster alone, and the etchant with its waters, each at 1 mol/L but for water, which is pure.", "Against eight measured equilibria, ωB97M-V's net reactions are 28 kJ/mol (109%) too favourable for the four in which HF replaces a borate's OH, and 6 (47%) off on average for the rest.", {"for": ["HF"], "about": "Against the NBS tables (Wagman et al., J. Phys. Chem. Ref. Data 11, Suppl. 2, 1982), ωB97M-V in SMD hydrates a lone HF 14 kJ/mol (43%) too weakly, and a water 4 kJ/mol (16%) too strongly, which by itself makes the side with HF too high."}], "members": [{"member": "water", "ωB97M-V": -72.9, "PBE0-D3(BJ)": -51.1, "r²SCAN-D4": -63.9, "LC-ωPBE-D3(BJ)": -58.8, "CCSD(T)": -66.5, "ωB97M-V in C-PCM": -77.0}, {"member": "HF", "ωB97M-V": -104.9, "PBE0-D3(BJ)": -81.4, "r²SCAN-D4": -97.3, "LC-ωPBE-D3(BJ)": -89.7, "CCSD(T)": -98.3, "ωB97M-V in C-PCM": -106.2}, {"member": "H₂O₂, as an oxidant", "ωB97M-V": -490.0, "PBE0-D3(BJ)": -463.2, "r²SCAN-D4": -476.5, "LC-ωPBE-D3(BJ)": -479.0, "CCSD(T)": -498.5, "ωB97M-V in C-PCM": -492.0}], "agreement": {"margin": 4.0, "all methods": {"on_each_member's_sign": {"agree": 3, "disagree": 0}, "on_each_pair's_order": {"agree": 3, "disagree": 0}}, "PBE0-D3(BJ) against ωB97M-V": {"on_each_member's_sign": {"agree": 3, "disagree": 0}, "on_each_pair's_order": {"agree": 3, "disagree": 0}, "mean_difference": 24.0, "mean_absolute_difference_as_percent_of_the_mean_size": 10.8, "mean_absolute_difference_in_changes_between_members_as_percent_of_their_mean_size": 1.2}, "r²SCAN-D4 against ωB97M-V": {"on_each_member's_sign": {"agree": 3, "disagree": 0}, "on_each_pair's_order": {"agree": 3, "disagree": 0}, "mean_difference": 10.0, "mean_absolute_difference_as_percent_of_the_mean_size": 4.5, "mean_absolute_difference_in_changes_between_members_as_percent_of_their_mean_size": 1.4}, "LC-ωPBE-D3(BJ) against ωB97M-V": {"on_each_member's_sign": {"agree": 3, "disagree": 0}, "on_each_pair's_order": {"agree": 3, "disagree": 0}, "mean_difference": 13.4, "mean_absolute_difference_as_percent_of_the_mean_size": 6.0, "mean_absolute_difference_in_changes_between_members_as_percent_of_their_mean_size": 1.0}, "CCSD(T) against ωB97M-V": {"on_each_member's_sign": {"agree": 3, "disagree": 0}, "on_each_pair's_order": {"agree": 3, "disagree": 0}, "mean_difference": 1.5, "mean_absolute_difference_as_percent_of_the_mean_size": 3.2, "mean_absolute_difference_in_changes_between_members_as_percent_of_their_mean_size": 3.6}, "ωB97M-V in C-PCM against ωB97M-V": {"on_each_member's_sign": {"agree": 3, "disagree": 0}, "on_each_pair's_order": {"agree": 3, "disagree": 0}, "mean_difference": -2.47, "mean_absolute_difference_as_percent_of_the_mean_size": 1.1, "mean_absolute_difference_in_changes_between_members_as_percent_of_their_mean_size": 0.7}}}]}